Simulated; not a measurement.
{"formula": "AsSF", "space_group": "P2_1/m", "property": "point defect", "of": {"defect": "F vacancy"}, "method": {"name": "r²SCAN+rVV10 supercell at one k-point, searched from several starting structures in PBEsol, corrected for its size, and set against HSE06's band edges", "program": "VASP 6.6.1, with our DFT code for the band edges and the permittivity, and pydefect 0.10.1 for the correction", "known_error": "Seven anion vacancies' levels were 0.6 eV from measured ones on average; formation energies were 0.5 eV off for Schottky and Frenkel pairs, nearly all in halides, and a like calculation of neutral oxygen vacancies was 0.8 eV off."}, "notes": ["Charges from +1 to −3 were calculated, in a supercell of 48 atoms whose images lie 10.4 Å apart. There, at one mean-value k-point, away from Γ, VASP relaxed eleven defect structures with PBEsol, and then, with r²SCAN+rVV10, the best at each charge that the defect held. A relaxation stops, often at its first step in the second functional, once it is predicted to gain under 4 meV more in the first or 8 meV in the second, and that gain is counted. One that runs out of steps may have up to 50 meV left. The size correction (after Kumagai and Oba) uses a static permittivity of 3.9 to 9.7 by axis.", "The remaining notes are on the crystal's structure and ground state.", "The gap in r²SCAN+rVV10 is typically 20 to 30% too narrow, by our tests."], "caution": "Some of these results are doubtful; see the notes after them.", "structure": {"cell": {"a": 4.668, "b": 3.266, "c": 8.117, "beta": 92.7}, "sites": [["As", "2e", 0.2366, 0.25, 0.1702], ["S", "2e", 0.764, 0.25, 0.6393], ["F", "2e", 0.6166, 0.25, 0.1407]], "relaxed_in": "r²SCAN+rVV10", "starting_structure": "a calculated one from the Alexandria database"}, "values": {"host_band_gap_eV": 3.45, "stable_charges": [1, 0, -1], "further_charges_may_be_stable": true, "transition_levels": [{"charges": "+1/0", "above_valence_band_eV": 1.23, "below_conduction_band_eV": 2.22}, {"charges": "0/-1", "above_valence_band_eV": 2.3, "below_conduction_band_eV": 1.15}], "formation_energy_with_fermi_level_at_valence_band_top_eV": {"+1": -0.38, "0": 0.85, "-1": 3.15}, "formation_energy_with_fermi_level_in_mid_gap_eV": 0.85, "growth_for_these_energies": {"favours_the_defect": "most", "chemical_potentials_from_elements_at_0_K_eV": {"F": -3.02}, "in_equilibrium_with": ["the phases into which the crystal would decompose, in its place", "solid AsF₃ from the Materials Project", "solid As₂S₃ from the Materials Project", "solid As₄S₄ from the Materials Project"]}, "opposite_growth": {"chemical_potentials_from_elements_at_0_K_eV": {"F": -2.92}, "in_equilibrium_with": ["the phases into which the crystal would decompose, in its place", "elemental S", "solid AsF₃ from the Materials Project", "solid As₂S₃ from the Materials Project"], "adds_to_formation_energy_eV": 0.1}, "unpaired_electrons": {"+1": 0, "0": 1, "-1": 0}, "capture_of_a_carrier": {"charge_before": 1, "captures": "electron", "zero_phonon_line_eV": 2.22, "relaxation_energy_eV": 1.04, "mean_phonon_energy_meV": 17, "huang_rhys_factor": 61.7, "classical_barrier_to_nonradiative_capture_eV": 0.34, "emission_peak_if_radiative_eV": 1.18, "emission_width_at_300_K_eV": 0.55}}, "ground_state": {"method": "r²SCAN+rVV10", "program": "our DFT code", "energy_above_hull_meV_per_atom": 54, "magnetic_order": "none"}, "notes_on_the_results": {"notes": ["Aligned by the mean electrostatic potential, HSE06's valence-band top lies 0.31 eV below r²SCAN+rVV10's, and its conduction-band bottom 0.32 eV above r²SCAN+rVV10's, whose gap is 2.82 eV with the supercell's settings. Unless it is said below, a deep level stays put while those edges move, so its depth changes by that edge's shift.", "At a charge of +1, its nearest As (at first 1.80 Å away) moves about 0.6 Å outwards. At a charge of 0, with one unpaired electron and 68% of the atoms' spin on one As, its nearest As (at first 1.80 Å away) moves about 0.55 Å inwards. At a charge of −1, one As atom nearby moves 1.3 Å towards the site, and then has 2 S at 2.26 Å. At a charge of −2, with one unpaired electron and 62% of the atoms' spin on three As and one S, one As atom nearby moves 1.1 Å towards the site, and then has 2 S at 2.24 to 2.36 Å and 1 As at 2.68 Å, while one other As atom moves 0.9 Å towards the site.", "These energies put the crystal 54 meV per atom above its competing phases of other formulas, so it is taken as level with them, which narrows the chemical potentials' range or fixes them.", "At a charge of +1 the defect can capture an electron from the conduction-band bottom, which frees 2.22 eV. The atoms then move, by 11.4 amu^½ Å in mass-weighted distance, and give 1.04 eV to phonons, so the emission peaks at 1.18 eV. Of that relaxation, 0.09 eV is the correction for the cell's size, mostly for the ions' polarisation beyond it. The motion and its forces are only those within the cell. By the forces that set off that motion, the phonons' mean energy is 17 meV, and so the Huang–Rhys factor is 62. That makes the band 0.31 eV wide at half its height in the cold, and 0.55 eV at 300 K. The two states' parabolas cross 0.34 eV up, which is the classical barrier to capture without light. Any error in HSE06's gap passes into these energies. Stiff modes rule the phonons' mean energy, so the Huang–Rhys factor is a lower bound. The electron is taken from its band's edge, though by this method it first traps itself in this crystal, by 0.60 eV, which would lower the zero-phonon line by as much. In our tests in GaN, this method's emission peaks were 0.15 to 0.9 eV too low.", "At a charge of −2 the defect has more electrons than its kind usually holds. The extra electrons may be trapped on the host's atoms beside it, and no run shows whether they would be lower if trapped far away.", "A charge more negative than −1 would be unusual for this defect, and isn't counted. Whether a charge more negative than −1 is stable isn't known, since that turns on an energy that this method can't give.", "These numbers aren't settled, and are only for information. With the Fermi level at the valence-band top, the formation energy came out at 6.02 eV at a charge of −2 and 10.34 eV at −3. Counted from the valence-band top, the runs put the level (−1/−2) at 2.87 eV.", "F₂ is taken as no richer than at 1000 K and 1 bar, and all else is at 0 K. With the Fermi level less than 0.38 eV above the valence-band top, or less than 0.30 eV below the conduction-band bottom, its energy is below zero, so it would form until it had pushed the Fermi level back. No growth is in equilibrium with so unstable a crystal. Its own atoms' chemical potentials are on average 0.05 eV higher than those that are used, and one element's may be many times that, which would shift the formation energies, but not the levels.", "Only the nearest neighbours are listed, so longer bonds may be left out. HSE06 often makes so wide a gap too narrow, by a few tenths of an eV or, in the widest, by over 2 eV, so levels may lie further from one edge or both than is given, and one just inside the true gap may be missed. The edges' error also passes into the formation energies of charged states, and of those with a shallow or localised carrier.", "The remaining notes are on the crystal's structure and ground state.", "The crystal's relaxation began in space group P-1 with 6 atoms in the primitive cell, and ended within 0.03 Å of the higher symmetry of space group P2_1/m.", "Started from a learned potential's guess instead, DFT relaxes the crystal into another form, with space group C2/m and 20.57 Å³ per atom, which is 5 meV per atom lower."]}, "run_times": {"this_property": ["Our DFT code, r²SCAN single point, 2 runs (6 atoms): 9 s (80 k-points) and 17 s (324 k-points) on 4 vCPUs (AMD EPYC).", "Our DFT code, r²SCAN single point with band energies, 3 runs (6 atoms, 80 k-points): from 10 s (bands at 75 k-points) to 12 s (bands at 60 k-points) on 4 vCPUs (AMD EPYC), summing to 33 s.", "Our DFT code, HSE06 single point with band energies (6 atoms, 80 k-points, bands at 6 k-points): 47 s on 16 vCPUs (AMD EPYC).", "Our DFT code, r²SCAN single point with band energies (6 atoms, 144 k-points, bands at 4 k-points): 13 s on 4 vCPUs (Intel Xeon).", "Our DFT code, r²SCAN DFPT Γ-point phonons, permittivity and Born charges with their ground state (6 atoms, 120 k-points, further k-points of its own for the field's response): 19 s on 16 vCPUs (AMD EPYC).", "pydefect, finite-size charge corrections, 13 runs: 2 to 5 s each on 4 vCPUs, summing to 33 s.", "Its runs, timed or not, include those on the perfect crystal, and any on an element, but not those behind its hull of competing phases."]}}